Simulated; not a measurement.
{"formula": "CsNaMnCl6", "space_group": "P312", "property": "orbital make-up of the electronic states", "method": {"name": "r²SCAN+U+rVV10 (U = 1.7 eV on Mn), with Löwdin's projections of the states", "program": "our DFT code", "known_error": "In our tests on eleven compounds of Cr to Ni, VASP's U, which acts on other orbitals than our DFT code's, gave the d states 1 to 9 points more of the valence edge, in one made the lowest empty state another band's, and moved the d states' centre up by up to 0.4 eV and the anion's p down by up to 0.6 in the five where those were compared, while another choice of orbitals often changes a share by 10 to 60% of itself."}, "notes": ["Our DFT code projects the states on free atoms' orbitals, made orthogonal by Löwdin's method, and our own script averages over energy, so counts and shares are approximate.", "A shell's centre is the mean energy of the middle 80% of its filled states, over all its element's atoms, and its marks are the means around their 10% and 90% points. Its count includes its share of the bonds, so a formally empty shell has one too.", "Energies are from the valence-band top, and states are counted down to −12 eV, or −17 for Cs 5p and Cl 3p. A shell may have gaps between its marks, so its centre is a mean and needn't be a level. Weight in a distant band can pull a mark far out, and the centre too.", "The U lowers the filled states of the shell that it acts on and raises the empty ones, so these figures depend on its size.", "The shares of the highest filled and the lowest empty state are means over any states that are degenerate with them. Those within 0.3 eV can differ, since a flatter band nearby can outweigh that state.", "The rest of the states lies in shells that aren't named, such as most elements' outer s, or in no orbital, as between the atoms. Most metals' empty p shells aren't projected on, so their neighbours' counts and shares take in part of that weight.", "The empty d shell of Cs isn't projected on, so the other atoms' shares take in part of that weight.", "These states are calculated without spin–orbit coupling, which would split Cs 5p.", "The remaining notes are on the crystal's structure and ground state.", "In our tests on five chlorides and bromides, the gap in r²SCAN with a U was up to 1.5 eV too narrow.", "r²SCAN+U+rVV10 can choose the wrong magnetic order, or give one to a crystal that really has none."], "caution": "The crystal's structure or ground state is in some doubt; see the notes after the results.", "values": {"filled_shells": {"Cs 5p": {"electrons_per_atom": 6.0, "centre_eV": -6.05, "lower_mark_eV": -6.1, "upper_mark_eV": -5.7}, "Mn 3d": {"electrons_per_atom": 5.0, "centre_eV": -3.72, "lower_mark_eV": -4.3, "upper_mark_eV": -1.7}, "Cl 3p": {"electrons_per_atom": 5.5, "centre_eV": -1.28, "lower_mark_eV": -3.1, "upper_mark_eV": -0.1}}, "shares_within_0.3_eV_of_the_valence_band_top_percent": {"Cl 3p": 99, "the rest": 1}, "shares_within_0.3_eV_of_the_conduction_band_bottom_percent": {"Cl 3p": 61, "Mn 3d": 36, "the rest": 4}, "shares_of_the_highest_filled_state_percent": {"Cl 3p": 99}, "shares_of_the_lowest_empty_state_percent": {"Cl 3p": 59, "Mn 3d": 37, "the rest": 4}, "other_spins_edge_below_the_valence_band_top_eV": 0.01, "other_spins_edge_above_the_conduction_band_bottom_eV": 1.75, "top_and_bottom_have_opposite_spins": true}, "structure": {"cell": {"a": 6.667, "c": 7.393}, "sites": [["Cs", "1a", 0, 0, 0], ["Na", "1d", "1/3", "2/3", 0.5], ["Mn", "1f", "2/3", "1/3", 0.5], ["Cl", "6l", 0.3917, 0.0499, 0.681]], "relaxed_in": "r²SCAN+U+rVV10 (U = 1.7 eV on Mn)", "starting_structure": "a calculated one from the Alexandria database"}, "ground_state": {"method": "r²SCAN+U+rVV10", "program": "our DFT code", "energy_above_hull_meV_per_atom": 85, "magnetic_order": "ferromagnetic", "kind_of_order_is_decided_in_this_method": false}, "notes_on_the_results": {"notes": ["The highest energy at which Cs 5p holds most of the states is −5.99 eV, and the next band begins 1.60 eV above that.", "The remaining notes are on the crystal's structure and ground state.", "The magnetic order is undecided, since the lowest states are too close to rank with confidence."]}, "run_times": {"this_property": ["Our DFT code, r²SCAN+U+rVV10 single point with density of states (9 atoms, 100 k-points, 800-point k-mesh for the density of states, spin-polarised): 57 s on 16 vCPUs (Intel Xeon)."]}}